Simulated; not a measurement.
{"material": "amorphous Sb₂₉As₂₁Se₃₂Te₁₈", "family": "selector and phase-change alloys", "design": {"base": "Se", "second": "Te", "second_percent": 18, "third": "Sb", "third_percent": 29, "fourth": "As", "fourth_percent": 21}, "nominal_atomic_percent": {"As": 21.0, "Sb": 29.0, "Se": 32.0, "Te": 18.0}, "method": "One cell of this glass, which learned potentials quenched from the melt and DFT then relaxed. One cell's values scatter about the glass's. The melts were cooled under a load, which was chosen to bring six trial glasses near their measured densities. So fast a quench leaves more disorder than a real glass has, and the composition may really crystallise or unmix. VASP then calculated the cells in r²SCAN+rVV10 at one k-point, without spin. A cell counts as relaxed if no force is over 0.15 eV/Å. A learned potential proposes how the ions follow a strain or a field, and directions in which it slides are pinned. That can leave one cell's modulus a fifth too high. The moduli are Voigt's averages, an upper bound. Neighbours are counted within 0.4 Å of the sum of their covalent radii but not across four-membered rings, and their means are over the atoms. The mean bond length averages each kind of bond's median. The formation energy is from the elements' crystals and molecules, whose runs had their own cutoff and k-meshes, with no correction. The electrons' responses are plain r²SCAN's. The spectrum is of independent electrons on a finer mesh, with the empty bands raised by HSE06's shift. Tauc's line is fitted where α is 100,000 to 400,000 per cm. The index is at 1550 nm, from that spectrum alone. The index leaves out the defects' absorption, below the Tauc gap or under 0.25 eV in r²SCAN. A nearly gapless cell's index can be a fifth from the others'.", "check_against_measurements": {"summary": "Against measurements on chalcogenide films and glasses, this method's mean error, and its root-mean-square error in a change, were: density 3% low and 4% (32 cases, and 1 with no value); Young's modulus 14% low and 20% (32 cases); index 7% high and 11% (18 cases); dielectric constant κ 4% high and 24% (8 cases, and 2 with no value); Tauc gap 22% low and 29% (27 cases). Over amorphous materials of all sorts, they were 1% high and 2% for 50 bond lengths, and 1% high and 13% for 53 coordination numbers. Between like materials the Tauc gap did no better than predicting no change. There were too few cases to judge dielectric constant κ. No formation energy or thermal conductivity was compared.", "properties": {"density": {"bar": "met", "least_change_taken_as_resolved": "10%"}, "Young's modulus": {"bar": "missed, with an error in a change of 20%, against a bar of 13% and 44% for predicting no change", "least_change_taken_as_resolved": "22%"}, "refractive index": {"bar": "missed, with an error in a change of 11%, against a bar of 3.5% and 22% for predicting no change", "least_change_taken_as_resolved": "13%"}, "mean bond length": {"bar": "missed, with an error in a change of 2.7% among films, against a bar of 2% and 22% for predicting no change", "least_change_taken_as_resolved": "4%"}, "mean coordination number": {"bar": "missed, with an error in a change of 13% (15% among films), against a bar of 10% and 69% for predicting no change", "least_change_taken_as_resolved": "17%"}}, "failed": {"Tauc gap, between like materials": "an error in a change of 29%, against a bar of 9% and 24% for predicting no change"}}, "atoms_in_the_cell": {"As": 21, "Sb": 29, "Se": 32, "Te": 18}, "density_g_per_cm3": 5.406, "youngs_modulus_gpa": 21.354, "mean_coordination": 2.62, "mean_bond_length_angstrom": 2.678, "formation_energy_ev_per_atom": -0.042, "refractive_index": 4.108, "tauc_gap_ev": 0.87, "bulk_modulus_gpa": 18.401, "shear_modulus_gpa": 8.172, "hse06_gap_between_levels_at_gamma_ev": 0.598, "failures": ["It gave no response to a field. Its ε∞ was very uneven or far too large, as a level in the gap can make it, and is left out."], "structure_from_the_learned_potential": {"cubic_cell_side_angstrom": 14.441, "positions_angstrom": {"As": [[8.323, 13.923, 8.198], [10.951, 8.501, 7.271], [6.706, 7.469, 2.158], [1.15, 4.525, 9.071], [3.478, 0.615, 14.347], [11.262, 12.544, 14.168], [8.343, 4.717, 10.182], [8.558, 8.192, 7.831], [0.052, 6.671, 9.686], [1.123, 7.001, 11.915], [13.45, 3.436, 8.525], [13.552, 12.657, 13.148], [4.523, 4.623, 8.5], [8.718, 9.576, 9.907], [13.075, 3.808, 11.537], [5.709, 5.44, 13.571], [8.843, 5.847, 12.381], [1.104, 0.994, 13.938], [10.416, 5.749, 9.293], [6.872, 8.471, 12.689], [13.223, 1.676, 10.268]], "Sb": [[0.501, 13.118, 0.994], [14.158, 10.022, 12.928], [0.194, 4.973, 4.56], [2.078, 10.521, 4.187], [1.285, 4.28, 11.762], [0.947, 0.163, 10.806], [3.824, 6.893, 4.279], [8.756, 4.441, 3.633], [6.185, 10.533, 9.549], [11.293, 6.672, 5.323], [4.887, 12.761, 2.913], [9.454, 12.853, 3.542], [8.404, 13.831, 12.18], [5.411, 2.102, 8.889], [3.424, 8.014, 10.842], [6.535, 5.587, 7.016], [11.5, 2.099, 4.94], [3.651, 13.372, 6.827], [1.143, 10.669, 8.487], [11.275, 6.579, 1.381], [13.543, 13.471, 5.221], [3.17, 4.005, 1.579], [11.784, 12.083, 10.428], [12.708, 10.237, 2.33], [4.582, 0.034, 12.009], [6.319, 1.465, 5.138], [10.142, 10.639, 5.875], [12.392, 3.387, 14.093], [7.616, 1.201, 1.325]], "Se": [[6.659, 1.512, 12.57], [9.857, 11.387, 8.793], [4.483, 10.135, 3.201], [5.052, 7.65, 6.562], [6.092, 4.334, 4.791], [0.819, 2.818, 1.053], [7.62, 9.873, 6.385], [13.298, 5.782, 14.409], [10.471, 0.366, 13.549], [2.701, 4.662, 5.152], [5.314, 1.382, 2.476], [1.578, 8.043, 4.795], [13.022, 9.788, 10.492], [12.904, 7.761, 3.126], [13.553, 6.291, 6.539], [11.964, 9.31, 14.334], [0.851, 10.23, 1.606], [6.391, 5.147, 1.46], [9.794, 10.213, 3.245], [3.981, 1.823, 6.754], [3.276, 10.676, 6.879], [8.841, 1.394, 3.766], [9.641, 0.31, 10.092], [11.492, 4.385, 2.864], [8.569, 7.108, 3.754], [10.327, 3.426, 9.912], [4.009, 3.799, 13.545], [5.213, 5.891, 10.413], [10.151, 11.396, 12.316], [7.786, 1.826, 7.533], [3.083, 1.73, 10.624], [6.302, 13.194, 9.392]], "Te": [[9.572, 3.964, 14.02], [2.403, 11.078, 10.977], [2.512, 13.886, 4.243], [7.807, 12.768, 1.205], [0.822, 13.732, 8.043], [12.062, 13.935, 2.679], [8.284, 8.721, 0.401], [11.338, 14.389, 6.81], [3.163, 12.462, 0.218], [14.265, 2.492, 6.076], [13.417, 10.726, 5.509], [2.234, 6.598, 1.265], [9.876, 4.182, 6.312], [6.4, 12.921, 5.427], [6.01, 10.903, 12.366], [4.461, 7.761, 14.049], [2.028, 7.769, 8.307], [11.061, 6.957, 11.555]]}}, "structure_relaxed_by_dft": {"cubic_cell_side_angstrom": 14.501, "positions_angstrom": {"As": [[8.35, 14.07, 8.346], [11.019, 8.504, 7.424], [6.762, 7.306, 1.98], [1.008, 4.877, 8.905], [3.544, 0.631, 0.079], [11.141, 12.73, 14.388], [8.378, 4.715, 10.408], [8.619, 8.225, 8.021], [14.265, 6.796, 9.932], [1.111, 6.86, 12.048], [13.421, 3.564, 8.152], [13.391, 13.041, 13.316], [4.315, 4.468, 8.521], [8.797, 9.678, 10.073], [13.38, 3.769, 11.39], [5.675, 5.131, 13.559], [8.956, 5.846, 12.592], [1.184, 1.469, 14.458], [10.415, 5.733, 9.396], [7.001, 8.428, 12.718], [13.489, 1.865, 9.861]], "Sb": [[0.374, 13.571, 1.017], [14.26, 10.443, 12.881], [0.403, 6.0, 3.976], [2.079, 10.565, 3.877], [1.514, 4.21, 11.557], [0.989, 13.765, 10.719], [4.025, 6.891, 4.418], [8.773, 4.588, 3.688], [6.291, 10.605, 9.577], [11.231, 6.755, 5.378], [4.892, 12.751, 2.948], [9.384, 12.922, 3.557], [8.265, 13.957, 12.273], [5.246, 1.995, 8.944], [3.368, 7.809, 10.875], [6.423, 5.513, 7.221], [11.6, 2.118, 4.939], [3.756, 13.312, 6.813], [1.183, 10.796, 8.18], [11.515, 6.334, 1.087], [13.529, 13.521, 5.27], [3.406, 4.088, 2.043], [11.672, 12.376, 10.603], [13.04, 10.277, 1.973], [4.58, 14.493, 12.223], [6.354, 1.555, 5.211], [10.31, 10.687, 5.981], [12.681, 3.073, 13.86], [7.371, 1.29, 1.449]], "Se": [[6.616, 1.637, 12.399], [9.886, 11.503, 8.879], [4.538, 10.094, 3.108], [4.982, 7.63, 6.811], [6.125, 4.374, 4.9], [1.277, 2.507, 2.135], [7.763, 9.947, 6.563], [13.709, 5.347, 0.082], [10.285, 0.441, 13.772], [2.559, 4.731, 4.975], [5.115, 1.283, 2.786], [1.725, 8.088, 4.98], [13.158, 10.18, 10.502], [12.713, 7.886, 2.97], [13.617, 6.482, 6.324], [12.314, 9.251, 14.136], [1.075, 9.91, 1.426], [6.998, 4.978, 1.152], [9.988, 10.402, 3.272], [3.949, 1.732, 6.686], [3.309, 10.601, 6.67], [8.787, 1.517, 3.607], [9.687, 0.331, 10.271], [11.499, 4.499, 2.939], [8.401, 7.227, 3.831], [10.344, 3.431, 10.047], [3.835, 3.666, 13.894], [5.031, 5.78, 10.447], [10.117, 11.505, 12.516], [7.685, 1.919, 7.838], [2.768, 1.22, 10.737], [6.343, 13.268, 9.523]], "Te": [[9.9, 3.819, 13.984], [2.68, 11.475, 10.593], [2.46, 13.802, 4.328], [7.69, 12.845, 1.229], [0.777, 13.81, 7.908], [12.003, 14.164, 2.782], [8.326, 8.808, 0.46], [11.208, 14.427, 6.755], [2.885, 12.525, 0.216], [14.303, 2.56, 5.881], [13.527, 10.723, 5.453], [2.364, 6.603, 1.458], [9.914, 4.253, 6.357], [6.409, 12.968, 5.472], [6.003, 10.827, 12.42], [4.684, 7.6, 13.969], [1.734, 7.714, 8.433], [11.076, 7.019, 11.625]]}}, "run_times": ["melt and quench on a learned NEP in LAMMPS, and an anneal on PET-MAD-S 1.6, 6 runs (100 atoms): 994 to 1,260 s each on 4 vCPUs (AMD EPYC).", "r²SCAN+rVV10 relaxation in VASP, 6 runs (100 atoms): 467 to 1,822 s each on 16 vCPUs (AMD EPYC, Intel Xeon).", "r²SCAN response to a field in VASP, 4 runs (100 atoms): 1,125 to 6,830 s each on 16 vCPUs (AMD EPYC, Intel Xeon).", "r²SCAN+rVV10 elastic constants in VASP, 6 runs (100 atoms): 526 to 1,027 s each on 16 vCPUs (AMD EPYC, Intel Xeon).", "HSE06 levels in VASP, 4 runs (100 atoms): 186 to 325 s each on 16 vCPUs (AMD EPYC, Intel Xeon).", "r²SCAN optical spectrum in VASP, 4 runs (100 atoms): 519 to 795 s each on 16 vCPUs (AMD EPYC).", "r²SCAN+rVV10 force constants in VASP, 3 runs (100 atoms): 493 to 1,014 s each on 16 vCPUs (AMD EPYC)."]}